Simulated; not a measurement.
{"formula": "HoNiBi", "space_group": "F-43m", "property": "orbital make-up of the electronic states", "method": {"name": "r²SCAN, with Löwdin's projections of the states", "program": "our DFT code", "known_error": "In our tests on 61 crystals, our DFT code and VASP agreed within 0.05 eV on a centre and 1 point on a share nine times in ten, but another choice of orbitals often changes a share by 10 to 60% of itself, and typically moves a centre by 0.1 eV, or by 0.3 for an early metal's d and 0.7 for a metal's p."}, "notes": ["Our DFT code projects the states on free atoms' orbitals, made orthogonal by Löwdin's method, and our own script averages over energy, so counts and shares are approximate.", "A shell's centre is the mean energy of the middle 80% of its filled states, over all its element's atoms, and its marks are the means around their 10% and 90% points. Its count includes its share of the bonds, so a formally empty shell has one too.", "Energies are from the valence-band top, and states are counted down to −12 eV, or −17 for Ho 5d, Bi 6s and Bi 6p. A shell may have gaps between its marks, so its centre is a mean and needn't be a level. Weight in a distant band can pull a mark far out, and the centre too.", "The shares of the highest filled and the lowest empty state are means over any states that are degenerate with them. Those within 0.3 eV can differ, since a flatter band nearby can outweigh that state.", "The rest of the states lies in shells that aren't named, such as most elements' outer s, or in no orbital, as between the atoms. Most metals' empty p shells aren't projected on, so their neighbours' counts and shares take in part of that weight.", "The d shell of Ho is wide enough to take in part of the neighbours' states, so its weight in the filled states can be too high.", "These states are calculated without spin–orbit coupling, which would split Bi 6p.", "The remaining notes are on the crystal's structure and ground state.", "Ho is calculated as trivalent, with its 4f electrons held in the core, so their moment and levels are left out. Its PAW file is pslibrary's, regenerated with an added f projector that was set by agreement with VASP.", "Without spin–orbit coupling, the gap in r²SCAN of a compound of Pb, Bi or Po can be far wider than the real one, as it is in PbTe and Bi₂Te₃.", "The ground state's values with spin–orbit coupling are our DFT code's without it, plus the changes that VASP finds in r²SCAN, since our DFT code can't add it with our PAW files that hold 4f electrons in the core."], "caution": "The crystal's structure or ground state is in some doubt; see the notes after the results.", "values": {"filled_shells": {"Ho 5d": {"electrons_per_atom": 2.3, "centre_eV": -2.61, "lower_mark_eV": null, "upper_mark_eV": -0.8}, "Ni 3d": {"electrons_per_atom": 9.0, "centre_eV": -1.85, "lower_mark_eV": -3.0, "upper_mark_eV": -1.2}, "Bi 6s": {"electrons_per_atom": 1.6, "centre_eV": -11.58, "lower_mark_eV": -12.0, "upper_mark_eV": -9.8}, "Bi 6p": {"electrons_per_atom": 3.7, "centre_eV": -3.32, "lower_mark_eV": -5.1, "upper_mark_eV": -1.1}}, "shares_within_0.3_eV_of_the_valence_band_top_percent": {"Ho 5d": 62, "Bi 6p": 21, "Ni 3d": 11, "the rest": 6}, "shares_within_0.3_eV_of_the_conduction_band_bottom_percent": {"Ho 5d": 45, "Ni 3d": 36, "Bi 6p": 13, "the rest": 6}, "shares_of_the_highest_filled_state_percent": {"Ho 5d": 73, "Bi 6p": 17, "Ni 3d": 3, "the rest": 7}, "shares_of_the_lowest_empty_state_percent": {"Ni 3d": 43, "Ho 5d": 42, "Bi 6p": 12, "the rest": 3}}, "structure": {"cell": {"a": 6.407}, "sites": [["Ho", "4a", 0, 0, 0], ["Ni", "4c", 0.25, 0.25, 0.25], ["Bi", "4b", 0.5, 0.5, 0.5]], "relaxed_in": "r²SCAN", "starting_structure": "a calculated one from the Materials Project"}, "ground_state": {"method": "r²SCAN", "program": "our DFT code", "energy_above_hull_meV_per_atom": 0, "magnetic_order_without_4f_moments": "none"}, "notes_on_the_results": {"notes": ["Part of Ho 5d lies far down, among the s bands, which pull its lower mark down to −7.8 eV, so that isn't given as a value.", "The remaining notes are on the crystal's structure and ground state.", "The ground state's band edges weren't searched for again with spin–orbit coupling, so its gap with that may be too wide."]}, "run_times": {"this_property": ["Our DFT code, r²SCAN single point with density of states (3 atoms, 8×8×8 k-mesh, 15×15×15 k-mesh for the density of states): 8 s on 4 vCPUs (AMD EPYC)."]}}